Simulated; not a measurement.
{"formula": "PaSnBr6", "space_group": "C2/m", "property": "band gap", "method": {"name": "HSE06, without phonons or spin–orbit coupling", "program": "dft", "known_error": "We have no test on such magnets, and in our tests on four magnetic dioxides of actinides HSE06 missed the measured gap by 0.3 eV on average."}, "notes": ["Whether the gap is direct is judged in the zone of the magnetic cell, which is twice as large as the crystal's primitive cell and folds its bands.", "Spin–orbit coupling, which is left out, splits a partly filled f shell, and may change this gap markedly.", "The remaining notes are on the crystal's structure and ground state.", "Few compounds of Pa have been made, so a missing competing phase is likelier than usual.", "A partly filled 5f shell has several states in r²SCAN, and a calculation can end in one that is up to 0.1 eV per atom above the lowest, with another gap and another ranking of the magnetic orders.", "r²SCAN puts the filled 5f levels of protactinium too high and the empty ones too low, so the real gap may be much wider than r²SCAN's, as it was by 1.5 to 2 eV in our tests of three dioxides.", "r²SCAN+rVV10 can choose the wrong magnetic order, or give one to a crystal that really has none."], "caution": "The crystal's structure or ground state is in some doubt; see the notes after the results.", "structure": {"cell": {"a": 7.171, "b": 11.615, "c": 7.13, "beta": 106.69}, "sites": [["Pa", "2a", 0, 0, 0], ["Sn", "2d", 0, 0.5, 0.5], ["Br", "4i", 0.2537, 0, 0.7684], ["Br", "8j", 0.2319, 0.1668, 0.2456]], "relaxed_in": "r²SCAN+rVV10", "starting_structure": "a calculated one from the Alexandria database"}, "values": {"band_gap_eV": 3.1, "gap_type": "direct", "least_direct_gap_eV": 3.1, "band_gap_with_spin_orbit_eV": null}, "ground_state": {"method": "r²SCAN+rVV10", "program": "dft", "energy_above_hull_meV_per_atom": 30, "band_gap_eV": 1.1, "band_gap_with_spin_orbit_eV": 0.95, "magnetic_order": "antiferromagnetic", "kind_of_order_is_decided_in_this_method": false}, "notes_on_the_results": {"notes": ["HSE06 with spin–orbit coupling isn't set up here for magnets. The change that the coupling makes in r²SCAN+rVV10 would leave a gap of 2.94 eV, but what it does to this partly filled shell there needn't hold in HSE06.", "The remaining notes are on the crystal's structure and ground state.", "The ground state's moments on protactinium are the spins alone, without the orbital moments that spin–orbit coupling brings. The real moments on protactinium, and their order, may be quite different, or they may vanish.", "The magnetic order is undecided, since the lowest states are too close to rank with confidence.", "The gap depends on the order: in r²SCAN+rVV10 and on the same k-points, another state, with a net moment of 1.0 μB per formula unit, has a gap that is 0.13 eV narrower."]}, "run_times": {"this_property": ["HSE06 single point with band energies, 2 runs (16 atoms, 12 k-points, bands at 4 k-points, spin-polarised): 3.8 to 7.5 min each on 16 vCPUs.", "PBEsol+U single point, 2 runs (16 atoms, 9 k-points, spin-polarised): 10 to 14 s each on 4 vCPUs (Intel Xeon).", "PBEsol+U search for the lowest filling of the orbitals (16 atoms, 9 k-points, spin-polarised, light settings): 49 s on 4 vCPUs (AMD EPYC).", "Together these used 3.1 vCPU-hours."]}}